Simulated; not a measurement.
{"formula": "Ba8Cu2Ag", "space_group": "C2/m", "property": "electric field gradients and quadrupole couplings", "method": {"name": "r²SCAN", "program": "dft", "known_error": "In our tests on 74 crystals, 83 quadrupole couplings of various elements lay typically 10% from the measured ones, and within 25% four times in five, though small ones can be far off."}, "notes": ["The gradients are for atoms at rest. Vzz is the tensor's principal value of largest size. A coupling is the size of eQVzz/h, for the isotope's tabulated quadrupole moment Q (Stone, IAEA, INDC(NDS)-0833, 2021). A site's number counts its element's sites in the structure's order."], "caution": "Some of these results are doubtful; see the notes after them.", "structure": {"cell": {"a": 14.473, "b": 11.509, "c": 6.882, "beta": 92.81}, "sites": [["Ba", "4i", 0.1681, 0, 0.7168], ["Ba", "4i", 0.3888, 0, 0.2625], ["Ba", "8j", 0.1147, 0.2243, 0.2286], ["Cu", "4i", 0.3895, 0, 0.7694], ["Ag", "2a", 0, 0, 0]], "relaxed_in": "r²SCAN", "starting_structure": "a calculated one from the Alexandria database"}, "values": {"sites": {"Ba1": {"Vzz_1e21_V_per_m2": -8.09, "asymmetry": 0.09, "isotope": "137Ba", "quadrupole_coupling_size_MHz": 46.2, "highest_NQR_line_MHz": 23.1}, "Ba2": {"Vzz_1e21_V_per_m2": -5.34, "asymmetry": 0.58, "isotope": "137Ba", "quadrupole_coupling_size_MHz": 30.5, "highest_NQR_line_MHz": 16.1}, "Ba3": {"Vzz_1e21_V_per_m2": -7.82, "asymmetry": 0.28, "isotope": "137Ba", "quadrupole_coupling_size_MHz": 44.6, "highest_NQR_line_MHz": 22.6}, "Cu": {"Vzz_1e21_V_per_m2": -2.25, "asymmetry": 0.67, "Vzz_axis": "towards a neighbouring Ba", "isotope": "63Cu", "quadrupole_coupling_size_MHz": 12.0, "highest_NQR_line_MHz": 6.41}, "Ag": {"Vzz_1e21_V_per_m2": -5.99, "asymmetry": 0.8}}}, "ground_state": {"method": "r²SCAN", "program": "dft", "energy_above_hull_meV_per_atom": 90, "magnetic_order": "none", "kind_of_order_is_decided_in_this_method": false}, "notes_on_the_results": {"notes": ["By Löwdin's projections, Cu's d orbitals hold 9.79 electrons, and dxy + dx²−y² − (dxz + dyz)/2 − dz² is −0.02, with z along the axis of Vzz. These counts move charge from anions to cations, so they compare only between sites with like neighbours, and to about 0.03 electron. A positive imbalance makes Vzz more positive, but uneven p orbitals, which aren't counted, often outweigh it.", "At Ba1, Ba2, Ba3 and Ag, a coarser mesh of k-points may change the gradient by up to a quarter, or by 0.04 × 10²¹ V/m² where it is small.", "The remaining notes are on the crystal's structure and ground state.", "Started from a learned potential's guess instead, DFT relaxes the crystal into another form, with space group C2/m and 51.62 Å³ per atom, which is 13 meV per atom lower, and which the energy above the hull doesn't count.", "A rougher run with a net moment of 1 μB held in the primitive cell lay 5.6 meV per atom lower, so a state with moments probably lies lower."]}, "run_times": {"this_property": ["r²SCAN single point with electric field gradients, 2 runs (11 atoms): 21 s (180 k-points) and 27 s (336 k-points) on 16 vCPUs (AMD EPYC).", "r²SCAN single point (11 atoms, 180 k-points): 24 s on 16 vCPUs (AMD EPYC).", "Together these used 19 vCPU-minutes."]}}